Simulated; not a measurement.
{"formula": "HfTiGa2", "space_group": "P4/mmm", "property": "magnetic ground state among collinear orders", "method": {"name": "r²SCAN", "program": "dft", "known_error": "On metals with no moment on V to Ni or in an f shell in our tests, it told rightly whether a magnet has a net moment or is an antiferromagnet in 4 of 7, gave moments to 7 of 18 that have no magnetic order, and made weak magnets' moments several times too large. Its competing phases and elements may have used any of our builds. Put on one zero, their energies agreed within 0.13 meV per atom in nine of ten, but about one magnetic run in fifty ended in another state."}, "notes": ["The moments are spins alone, and a site's is that within a sphere whose radius is about 0.4 of its atom's shortest bond.", "The values with spin–orbit coupling rest on a further run, with no atom moved and the spins started along c. All the others leave it out."], "caution": "Some of these results are doubtful; see the notes after them.", "structure": {"cell": {"a": 4.089, "c": 4.026}, "sites": [["Hf", "1a", 0, 0, 0], ["Ti", "1c", 0.5, 0.5, 0], ["Ga", "2e", 0, 0.5, 0.5]], "relaxed_in": "r²SCAN", "starting_structure": "a calculated one from the Alexandria database"}, "values": {"magnetic_order": "antiferromagnetic", "kind_of_order_is_decided_in_this_method": true, "net_moment_μB_per_formula_unit": 0.0, "site_moments_μB": {"Ti": [0.48, -0.48]}, "with_spin_orbit": {"sizes_of_spin_moments_μB": {"Ti": 0.49}}, "without_it_on_the_same_k_points": {"sizes_of_spin_moments_μB": {"Ti": 0.48}}, "list_of_orders": [{"order": "the ground state's order (spins opposed in all of the Ti–Ti pairs at 4.02 Å and half at 4.09 Å)", "energy_meV_per_magnetic_atom": -3.4}, {"order": "no moments", "energy_meV_per_magnetic_atom": 0}]}, "ground_state": {"method": "r²SCAN", "program": "dft", "energy_above_hull_meV_per_atom": 89}, "notes_on_the_results": {"notes": ["By their coarse meshes of k-points, the list's energies can be several meV off.", "Spins are opposed in all of the Ti–Ti pairs at 4.03 Å and in half at 4.09 Å. The spins form alternating (101) layers, 2.9 Å apart. Only some starts reach its moments, and DFT often gives such a metal moments that the real one lacks, so this one's may not be real.", "This is the lowest state found from nine collinear starts. The list's distances and energies, per Ti, are from rougher runs with fewer k-points, on the structure relaxed from parallel spins. With the two compared states relaxed and with the full k-points, this state lies 4.5 meV per Ti below the state without moments."]}}